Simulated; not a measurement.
{"material": "amorphous SiO₂/largely crystalline HfO₂ with an oxide layer of 50% W and 50% Zr, at 10.9×10¹⁴ cations/cm²", "family": "thinner and thicker dipole layers between amorphous silica and largely crystalline hafnia", "design": {"dopant": "Zr", "codopant": "W", "share": 50, "cations": 12}, "added_cations_1e14_per_cm2": {"W": 5.44, "Zr": 5.44}, "method": "Learned potentials made this structure. NEP89 quenched the two films, and PET-MAD relaxed them, and then, with every mass set to 25 u, melted the middle of the stack at 5000 K, held it at 3200 K for 4.5 ps, cooled it to 1400 K in 9 ps and then to 100 K, and relaxed it. r²SCAN at 500 eV (PAW, Γ point, dipole correction) then relaxed it for up to 12 steps, towards 0.12 eV/Å. Atoms tagged 0 stayed where the potentials put them, and those tagged 2 moved as one body. The undoped stacks' and crystalline oxides' values were calculated beforehand in the DFT code, with the same PAW files. A threshold shift is the vacuum step of a blank, which is the same stack with a layer of HfO₂, less this stack's. The blank's layer has as many cations as this one. What HSE06 adds to the blank is taken from a blank with eight. No cell was tested for whether bonds still join the silica to the hafnia.", "check_against_measurements": "At this dose the method failed its check. With La, Al and Y, mean shifts from the blank were 0.37 V off, where predicting no shift gives 0.29, though the three came out in the measured order. From the stack with no layer, which wasn't the check's zero, they were 0.20 V off. The measured values were interpolated or scaled from other doses, and the other elements and quantities are unchecked at this one. No measured shift was compared for W. No measured shift was compared for Zr.", "limits": "There is no silicon channel, gate metal or fixed charge, and the layer was put at the interface by hand. The potentials have no explicit long-range electrostatics. PET-MAD's energies favour large dipoles more than r²SCAN's do, so it probably exaggerates differences between layers. The slab's free faces can set its gap. The melt's height is fixed by an assumed volume for each oxide, which the added thickness mostly repeats.", "note": "This is one small glass. Its step scatters from glass to glass by 0.6 to 1.2 V, depending on the layer, so only the mean of many is a prediction. A state's shares are as the DFT code divides it among the atoms, and another division would give other shares.", "zero_of_the_shifts": "The blank only adds HfO₂ to HfO₂, which should shift nothing, yet its vacuum step lies 0.41 ± 0.05 V from that of the stack with no layer, for an unknown cause. So the zero of these shifts is unsure by about that much, and those from the blank were mostly more negative than the measured ones. This layer's mean shift is negative from the blank and positive from the stack with no layer, so the calculation doesn't show which way it moves a threshold.", "threshold_shift_of_all_cells_V": {"mean": -0.16, "standard_error": 0.068, "cells": 128, "mean_from_the_stack_with_no_layer": 0.25}, "r2SCAN": {"vacuum_step_hafnia_less_silica_eV": -1.807, "slab_gap_eV": 3.426, "highest_filled_state_shares": {"O": 0.96, "Si": 0.02, "Hf": 0.0, "Zr": 0.01, "W": 0.0}, "lowest_empty_state_shares": {"O": 0.38, "Si": 0.01, "Hf": 0.01, "Zr": 0.07, "W": 0.53}, "threshold_shift_V": 0.349, "largest_force_left_eV_per_angstrom": 0.265, "dopants": {"W": {"effective_coordination_number": 4.32, "oxygen_bond_angstrom": 1.833, "share_of_its_oxygens_on_Si": 0.1, "share_of_its_oxygens_on_Hf": 0.5}, "Zr": {"effective_coordination_number": 5.34, "oxygen_bond_angstrom": 2.07, "share_of_its_oxygens_on_Si": 0.39, "share_of_its_oxygens_on_Hf": 0.29}}, "Si_O_Si_bridges": 41, "oxygens_on_one_Si": 14, "O_O_bonds": 0}, "structure_from_the_learned_potentials": {"cell_angstrom": [10.5, 10.5, 32.0], "elements": "O O O O O O O O O Si O O Si Si O Si Si Si O O O O O O O Si O O O O O Si O O O O O O O O O O Si Si Si O Si O O O Si O O O Si Si O O Si Si Si O Si O Si Si O O Si O Si Si O Hf O O O O O O O Hf Hf O O O Hf Hf O Hf O O O Hf Hf O Hf O O O Hf O O O O O O Hf O O O O Hf O O Hf O Hf Hf O O O O Hf O Hf O O O O O Hf O Hf Hf O Hf Hf O Hf O Hf O O O Zr O O W W O O O O O O O O O W O O O Zr O O O O W O O O O O O O Zr O Zr W Zr O O Zr O W", "tags": "100100010010101110101101110110001101111000110010000000101110111110110000222121121221112121122211111112121211212221111122122112111222221221222122111111111111111111111111111111111111111111", "positions_angstrom": [[4.323, 2.959, 9.172], [7.977, 2.748, 7.073], [0.426, 9.484, 7.656], [9.64, 9.38, 9.992], [2.584, 2.646, 5.946], [4.185, 0.449, 6.407], [9.515, 9.741, 5.469], [1.852, 6.202, 10.104], [2.039, 4.202, 7.972], [7.746, 1.691, 8.269], [10.129, 3.328, 11.361], [6.371, 1.012, 7.812], [3.103, 1.825, 9.396], [0.568, 9.525, 6.029], [3.556, 5.28, 14.345], [5.074, 4.413, 9.527], [2.487, 7.493, 10.927], [9.56, 9.828, 8.443], [5.905, 9.835, 10.807], [1.297, 8.131, 5.532], [8.583, 5.522, 10.555], [3.812, 0.488, 9.966], [8.597, 4.931, 5.832], [7.278, 8.765, 13.84], [7.493, 1.903, 9.831], [5.944, 3.664, 12.248], [0.085, 3.268, 6.444], [5.188, 7.235, 13.868], [3.119, 6.81, 12.224], [8.351, 9.051, 7.688], [9.152, 0.88, 8.273], [5.559, 10.349, 7.065], [5.391, 2.145, 12.233], [6.45, 7.923, 16.174], [2.138, 6.81, 7.708], [2.006, 2.453, 10.424], [9.69, 9.107, 12.644], [8.807, 4.857, 13.206], [6.117, 4.314, 13.727], [9.245, 4.48, 8.416], [2.243, 1.184, 8.098], [7.773, 6.522, 7.783], [5.939, 8.407, 14.698], [0.05, 9.567, 11.34], [9.147, 3.828, 6.908], [1.614, 5.299, 5.649], [2.109, 1.806, 14.393], [8.038, 7.598, 5.446], [1.598, 0.23, 5.696], [6.657, 4.666, 9.043], [1.607, 3.85, 6.454], [4.051, 5.562, 8.966], [10.165, 6.702, 6.812], [6.602, 9.758, 5.925], [8.848, 4.303, 11.649], [1.216, 6.734, 6.372], [1.455, 2.413, 13.031], [3.02, 5.688, 19.311], [4.636, 9.579, 9.818], [2.69, 1.112, 6.529], [3.618, 6.77, 13.754], [3.563, 2.441, 14.678], [8.553, 9.724, 13.626], [3.678, 8.324, 10.181], [0.846, 2.216, 11.554], [8.066, 5.465, 8.963], [5.155, 4.555, 11.159], [9.224, 9.885, 15.145], [8.619, 6.443, 6.41], [5.19, 9.317, 8.297], [2.451, 5.576, 8.72], [8.099, 9.102, 6.076], [5.607, 3.999, 24.736], [4.138, 7.5, 26.124], [2.842, 2.253, 26.499], [2.201, 5.802, 22.803], [5.284, 9.249, 26.549], [7.044, 5.804, 22.84], [1.67, 2.287, 22.881], [8.137, 4.001, 24.546], [3.529, 0.056, 17.356], [6.724, 5.749, 25.027], [1.473, 2.252, 25.024], [1.413, 0.411, 21.033], [4.257, 9.548, 22.292], [1.733, 9.202, 22.935], [1.474, 9.251, 25.022], [3.028, 3.492, 18.861], [0.035, 2.249, 26.55], [2.897, 0.501, 22.459], [9.588, 5.702, 22.857], [2.843, 9.254, 26.496], [2.841, 5.755, 26.498], [4.137, 0.499, 26.126], [8.547, 4.124, 22.498], [5.563, 6.939, 18.954], [3.001, 3.952, 22.485], [4.532, 2.605, 17.509], [4.18, 2.069, 22.424], [1.219, 2.465, 18.694], [5.905, 8.97, 21.235], [2.888, 7.501, 24.539], [9.646, 9.521, 22.192], [5.282, 5.749, 26.549], [9.374, 1.19, 20.357], [8.092, 5.752, 26.503], [6.944, 2.2, 22.709], [5.633, 2.725, 21.174], [0.357, 4.002, 24.737], [7.06, 9.234, 22.919], [0.358, 7.502, 24.736], [0.036, 9.251, 26.549], [9.388, 7.501, 26.129], [7.329, 4.147, 20.864], [9.593, 2.328, 22.546], [6.036, 5.785, 20.809], [4.828, 4.486, 21.917], [8.03, 0.684, 18.931], [4.136, 3.999, 26.127], [8.138, 0.501, 24.545], [5.439, 5.329, 16.932], [8.094, 2.253, 26.504], [8.139, 7.5, 24.545], [0.514, 2.268, 20.989], [7.336, 7.455, 20.86], [6.725, 2.251, 25.029], [4.795, 7.184, 21.609], [9.56, 0.694, 17.461], [2.216, 8.231, 20.631], [2.887, 0.501, 24.54], [5.609, 0.501, 24.737], [9.39, 0.5, 26.128], [0.359, 0.501, 24.733], [1.473, 5.753, 25.023], [3.019, 7.627, 22.402], [5.284, 2.25, 26.554], [6.725, 9.251, 25.026], [8.391, 0.593, 22.301], [5.611, 7.5, 24.736], [9.387, 4.0, 26.131], [8.093, 9.253, 26.502], [8.62, 7.41, 22.479], [2.885, 4.001, 24.542], [0.035, 5.751, 26.552], [9.934, 4.093, 20.57], [6.787, 0.995, 11.441], [8.05, 0.59, 12.936], [9.149, 3.259, 15.442], [9.783, 9.356, 16.827], [0.572, 9.003, 20.831], [5.136, 4.226, 19.47], [7.471, 5.238, 18.432], [7.495, 3.384, 11.758], [3.468, 7.629, 17.161], [7.958, 5.721, 15.791], [10.31, 7.437, 21.25], [0.366, 0.664, 11.404], [1.323, 8.588, 11.237], [1.182, 2.218, 15.668], [7.888, 4.317, 14.805], [5.051, 9.835, 19.533], [8.511, 2.93, 18.253], [9.345, 6.523, 19.116], [4.443, 3.974, 15.494], [4.878, 9.581, 14.962], [1.022, 9.332, 16.658], [10.444, 4.588, 17.691], [2.191, 0.2, 14.373], [9.27, 4.787, 19.006], [6.445, 1.955, 19.455], [0.031, 9.25, 19.194], [2.66, 7.773, 14.566], [6.366, 0.629, 17.471], [7.271, 10.427, 20.72], [8.152, 9.208, 18.127], [9.369, 7.618, 16.689], [6.442, 3.492, 17.962], [3.956, 1.774, 19.804], [10.442, 2.529, 17.101], [4.094, 6.219, 17.966], [7.51, 7.24, 17.616], [3.119, 4.647, 17.102], [6.581, 3.343, 15.871], [2.987, 9.382, 15.617], [2.145, 3.59, 20.743], [4.794, 0.72, 18.383]]}, "structure_after_r2SCAN": {"cell_angstrom": [10.5, 10.5, 32.0], "elements": "O O O O O O O O O Si O O Si Si O Si Si Si O O O O O O O Si O O O O O Si O O O O O O O O O O Si Si Si O Si O O O Si O O O Si Si O O Si Si Si O Si O Si Si O O Si O Si Si O Hf O O O O O O O Hf Hf O O O Hf Hf O Hf O O O Hf Hf O Hf O O O Hf O O O O O O Hf O O O O Hf O O Hf O Hf Hf O O O O Hf O Hf O O O O O Hf O Hf Hf O Hf Hf O Hf O Hf O O O Zr O O W W O O O O O O O O O W O O O Zr O O O O W O O O O O O O Zr O Zr W Zr O O Zr O W", "tags": "100100010010101110101101110110001101111000110010000000101110111110110000222121121221112121122211111112121211212221111122122112111222221221222122111111111111111111111111111111111111111111", "positions_angstrom": [[4.339, 2.97, 9.104], [7.977, 2.748, 7.073], [0.426, 9.484, 7.656], [9.657, 9.424, 10.006], [2.584, 2.646, 5.946], [4.185, 0.449, 6.407], [9.515, 9.741, 5.469], [1.886, 6.224, 10.123], [2.039, 4.202, 7.972], [7.746, 1.691, 8.269], [10.112, 3.367, 11.232], [6.371, 1.012, 7.812], [3.121, 1.855, 9.362], [0.568, 9.525, 6.029], [3.489, 5.57, 14.313], [5.076, 4.415, 9.491], [2.498, 7.56, 10.897], [9.56, 9.828, 8.443], [5.883, 9.81, 10.826], [1.297, 8.131, 5.532], [8.595, 5.606, 10.511], [3.87, 0.554, 9.956], [8.597, 4.931, 5.832], [7.378, 8.913, 13.942], [7.471, 1.914, 9.83], [5.957, 3.735, 12.196], [0.085, 3.268, 6.444], [5.258, 7.422, 14.048], [3.313, 7.011, 12.161], [8.351, 9.051, 7.688], [9.152, 0.88, 8.273], [5.559, 10.349, 7.065], [5.414, 2.216, 12.245], [6.52, 8.3, 16.346], [2.138, 6.81, 7.708], [2.03, 2.513, 10.368], [9.73, 9.254, 12.69], [8.893, 5.018, 13.059], [6.111, 4.529, 13.606], [9.245, 4.48, 8.416], [2.243, 1.184, 8.098], [7.773, 6.522, 7.783], [6.035, 8.632, 14.816], [0.07, 9.64, 11.351], [9.147, 3.828, 6.908], [1.614, 5.299, 5.649], [2.144, 2.127, 14.293], [8.038, 7.598, 5.446], [1.598, 0.23, 5.696], [6.657, 4.666, 9.043], [1.607, 3.85, 6.454], [4.051, 5.562, 8.966], [10.165, 6.702, 6.812], [6.602, 9.758, 5.925], [8.87, 4.365, 11.562], [1.216, 6.734, 6.372], [1.439, 2.656, 12.932], [3.023, 6.198, 19.178], [4.631, 9.612, 9.801], [2.69, 1.112, 6.529], [3.686, 7.048, 13.726], [3.608, 2.756, 14.546], [8.608, 9.909, 13.66], [3.595, 8.409, 10.058], [0.854, 2.303, 11.477], [8.066, 5.465, 8.963], [5.123, 4.57, 11.111], [9.275, 10.262, 15.139], [8.619, 6.443, 6.41], [5.19, 9.317, 8.297], [2.451, 5.576, 8.72], [8.099, 9.102, 6.076], [5.779, 4.62, 24.567], [4.309, 8.12, 25.954], [3.013, 2.873, 26.329], [2.33, 6.406, 22.642], [5.456, 9.87, 26.38], [7.176, 6.454, 22.626], [1.811, 2.874, 22.725], [8.308, 4.622, 24.377], [3.599, 0.511, 17.186], [6.895, 6.37, 24.858], [1.644, 2.873, 24.854], [1.502, 0.989, 20.863], [4.367, 10.158, 22.149], [1.853, 9.816, 22.766], [1.646, 9.872, 24.852], [3.06, 3.956, 18.737], [0.207, 2.87, 26.381], [3.005, 1.111, 22.274], [9.693, 6.319, 22.674], [3.014, 9.875, 26.327], [3.012, 6.376, 26.328], [4.309, 1.12, 25.957], [8.679, 4.719, 22.309], [5.538, 7.392, 18.848], [3.122, 4.547, 22.322], [4.556, 3.089, 17.379], [4.311, 2.653, 22.251], [1.227, 3.0, 18.615], [5.996, 9.606, 21.101], [3.059, 8.122, 24.37], [9.755, 10.132, 21.992], [5.454, 6.369, 26.38], [9.453, 1.746, 20.235], [8.263, 6.373, 26.334], [7.104, 2.89, 22.594], [5.775, 3.285, 21.039], [0.529, 4.623, 24.568], [7.225, 9.778, 22.75], [0.53, 8.122, 24.567], [0.207, 9.872, 26.38], [9.56, 8.121, 25.96], [7.435, 4.75, 20.67], [9.731, 2.927, 22.408], [6.072, 6.351, 20.674], [4.963, 5.052, 21.819], [8.078, 1.345, 18.822], [4.308, 4.619, 25.958], [8.309, 1.122, 24.375], [5.392, 5.714, 16.808], [8.265, 2.874, 26.335], [8.31, 8.121, 24.376], [0.612, 2.848, 20.814], [7.389, 8.088, 20.564], [6.896, 2.872, 24.86], [4.901, 7.79, 21.494], [9.634, 1.226, 17.347], [2.34, 8.854, 20.451], [3.058, 1.122, 24.371], [5.781, 1.122, 24.568], [9.561, 1.12, 25.958], [0.53, 1.122, 24.564], [1.644, 6.373, 24.854], [3.121, 8.23, 22.234], [5.455, 2.871, 26.384], [6.897, 9.871, 24.857], [8.525, 1.213, 22.168], [5.783, 8.121, 24.567], [9.559, 4.621, 25.961], [8.264, 9.874, 26.333], [8.714, 8.013, 22.276], [3.056, 4.622, 24.373], [0.206, 6.372, 26.382], [10.002, 4.628, 20.421], [6.739, 1.005, 11.426], [8.045, 0.713, 12.894], [9.183, 3.634, 15.389], [9.884, 9.84, 16.847], [0.693, 9.609, 20.649], [5.16, 4.747, 19.382], [7.532, 5.808, 18.222], [7.51, 3.471, 11.724], [3.474, 8.07, 17.006], [7.998, 6.121, 15.426], [10.434, 8.054, 21.087], [0.422, 0.734, 11.39], [1.312, 8.612, 11.267], [1.259, 2.611, 15.578], [7.91, 4.632, 14.638], [5.198, 10.325, 19.347], [8.549, 3.468, 18.157], [9.366, 7.044, 19.124], [4.467, 4.288, 15.385], [4.98, 9.846, 14.924], [1.085, 9.707, 16.53], [10.461, 5.132, 17.558], [2.217, 0.527, 14.286], [9.287, 5.319, 18.865], [6.445, 2.547, 19.262], [0.155, 9.798, 18.989], [2.713, 8.131, 14.406], [6.427, 1.165, 17.305], [7.219, 11.227, 20.699], [8.196, 9.872, 18.247], [9.316, 8.151, 16.828], [6.472, 4.07, 17.812], [3.962, 2.211, 19.634], [10.493, 3.047, 16.946], [4.083, 6.651, 17.815], [7.509, 7.975, 17.979], [3.086, 5.078, 17.001], [6.606, 3.74, 15.794], [3.062, 9.716, 15.485], [2.242, 4.156, 20.612], [4.852, 1.218, 18.197]]}, "run_times": ["melt and quench of 2 cells with the learned potential PET-MAD, 64 runs (186 atoms): 4,592 to 6,851 s each on 4 vCPUs (AMD EPYC).", "r²SCAN relaxation, 128 runs (186 atoms): 148 to 1,033 s each on 16 vCPUs (AMD EPYC, Intel Xeon).", "HSE06 single point, 4 runs (186 atoms): 611 to 1,264 s each on 16 vCPUs (AMD EPYC, Intel Xeon)."]}